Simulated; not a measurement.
{"formula": "Hf2Ni2Ga", "space_group": "Cmmm", "property": "orbital make-up of the electronic states", "method": {"name": "r²SCAN, with Löwdin's projections of the states", "program": "our DFT code", "known_error": "In our tests on 61 crystals, our DFT code and VASP agreed within 0.05 eV on a centre and 1 point on a share nine times in ten, but another choice of orbitals often changes a share by 10 to 60% of itself, and typically moves a centre by 0.1 eV, or by 0.3 for an early metal's d and 0.7 for a metal's p."}, "notes": ["Our DFT code projects the states on free atoms' orbitals, made orthogonal by Löwdin's method, and our own script averages over energy, so counts and shares are approximate.", "A shell's centre is the mean energy of the middle 80% of its filled states, over all its element's atoms, and its marks are the means around their 10% and 90% points. Its count includes its share of the bonds, so a formally empty shell has one too.", "Energies are from the Fermi level, and states are counted down to −12 eV, or −17 for Hf 5d, Ga 4s and Ga 4p. A shell may have gaps between its marks, so its centre is a mean and needn't be a level. Weight in a distant band can pull a mark far out, and the centre too.", "Densities of states are of both spins, and are converged to about 5%, except beside narrow peaks and in dips. Those at the Fermi level are averaged over about 0.1 eV, so beside a steep edge they take in its tail.", "The rest of the states lies in shells that aren't named, such as most elements' outer s, or in no orbital, as between the atoms. Most metals' empty p shells aren't projected on, so their neighbours' counts and shares take in part of that weight.", "These states are calculated without spin–orbit coupling, which would split Hf 5d."], "caution": "The crystal's structure or ground state is in some doubt; see the notes after the results.", "values": {"filled_shells": {"Hf 5d": {"electrons_per_atom": 3.1, "centre_eV": -2.57, "lower_mark_eV": -5.3, "upper_mark_eV": -0.4}, "Ni 3d": {"electrons_per_atom": 8.8, "centre_eV": -2.47, "lower_mark_eV": -3.7, "upper_mark_eV": -1.2}, "Ga 4s": {"electrons_per_atom": 1.2, "centre_eV": -6.81, "lower_mark_eV": -8.8, "upper_mark_eV": -3.1}, "Ga 4p": {"electrons_per_atom": 2.5, "centre_eV": -2.84, "lower_mark_eV": -6.3, "upper_mark_eV": -0.6}}, "states_at_the_fermi_level_per_eV_per_atom": 0.6, "mean_states_per_eV_per_atom_in_ranges_from_the_fermi_level": {"−1.5 to 0 eV": 0.82, "−0.3 to 0 eV": 0.62, "0 to 0.3 eV": 0.62, "0 to 1.5 eV": 0.62}, "shares_at_the_fermi_level_percent": {"Hf 5d": 52, "Ni 3d": 22, "Ga 4p": 13, "Ga 4s": 1, "the rest": 12}, "states_at_the_fermi_level_per_eV_per_atom_of_its_element": {"Hf 5d": 0.78, "Ni 3d": 0.33, "Ga 4s": 0.035, "Ga 4p": 0.38}}, "structure": {"cell": {"a": 3.888, "b": 12.696, "c": 3.224}, "sites": [["Hf", "4i", 0, 0.1362, 0], ["Ni", "4j", 0, 0.3086, 0.5], ["Ga", "2c", 0.5, 0, 0.5]], "relaxed_in": "r²SCAN", "starting_structure": "a calculated one from the Alexandria database"}, "ground_state": {"method": "r²SCAN", "program": "our DFT code", "energy_above_hull_meV_per_atom": 65, "magnetic_order": "none"}, "notes_on_the_results": {"notes": ["Within 1.5 eV of the Fermi level the density of states, per eV and atom and averaged over about 0.1 eV, is highest (1.40) at −1.30 eV. Within 1.5 eV of the Fermi level it is lowest (0.46) at the upper end of that range.", "The remaining notes are on the crystal's structure and ground state.", "Another structure of this formula, one built by analogy with a form of Hf₂Ni₂In, in space group P4/mbm, lies 32 meV per atom below the crystal."]}, "run_times": {"this_property": ["Our DFT code, r²SCAN single point with density of states (5 atoms, 1,100 k-points, 6,480-point k-mesh for the density of states): 23 s on 16 vCPUs (AMD EPYC)."]}}